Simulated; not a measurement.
{"formula": "Mg3IrPd2", "space_group": "Cmmm", "property": "Mössbauer parameters", "of": {"nucleus": "193Ir"}, "method": {"name": "r²SCAN", "program": "dft", "known_error": "These runs use's own PAW data, which differ from the ground state's."}, "notes": ["Spin–orbit coupling is left out, which can move the gradients at and beside Ir. In our tests it moved some heavy elements' by next to nothing, and Bi's in Bi₂Se₃ by over half."], "values": {"sites": {"Ir": {"isomer_shift_mm_per_s": -0.38, "quadrupole_splitting_mm_per_s": 0.44, "Vzz_1e21_V_per_m2": 2.83, "asymmetry": 0.13, "Vzz_axis": "along c"}}}, "structure": {"cell": {"a": 4.428, "b": 13.285, "c": 6.229}, "sites": [["Mg", "4k", 0, 0, 0.2435], ["Mg", "8n", 0, 0.3316, 0.2432], ["Ir", "4i", 0, 0.1659, 0], ["Pd", "2b", 0.5, 0, 0], ["Pd", "2c", 0.5, 0, 0.5], ["Pd", "4j", 0, 0.1649, 0.5]], "relaxed_in": "r²SCAN", "starting_structure": "a calculated one from the Alexandria database"}, "ground_state": {"method": "r²SCAN", "program": "dft", "energy_above_hull_meV_per_atom": 2, "magnetic_order": "none"}, "notes_on_the_results": {"notes": ["The parameters are for atoms at rest. Velocities are for the γ ray of 73 keV. The splitting has the sign of eQVzz, for the ground level's tabulated quadrupole moment Q of +751 mb (Stone, IAEA, INDC(NDS)-0833, 2021).", "At Ir, a coarser mesh of k-points changes the quadrupole splitting by 0.09 mm/s.", "By Löwdin's projections in the DFT code, Ir's d orbitals hold 8.69 electrons, and dxy + dx²−y² − (dxz + dyz)/2 − dz² is −0.02, with z along the axis of Vzz. These counts move charge from anions to cations, so they compare only between sites with like neighbours, and to about 0.03 electron. A positive imbalance makes Vzz more positive, but uneven p orbitals, which aren't counted, often outweigh it.", "The isomer shift is against Ir metal, from the density at the nucleus by a straight line that is fitted to the measured shifts of 7 sites. So few sites make the known error itself unsure, and five of them are complex ions, which we calculated in salts of our own choice."]}, "run_times": {"this_property": ["r²SCAN single point with electric field gradients (12 atoms, 1,050 k-points): 2.4 min on 4 vCPUs (Intel Xeon).", "r²SCAN single point with electric field gradients on a coarser k-mesh as a check (12 atoms, 480 k-points): 26 s on 4 vCPUs (Intel Xeon).", "r²SCAN single point (12 atoms, 480 k-points): 53 s on 4 vCPUs (AMD EPYC).", "Together these used 15 vCPU-minutes."]}}